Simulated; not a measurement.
{"formula": "YCu2Si2", "space_group": "I4/mmm", "property": "orbital make-up of the electronic states", "method": {"name": "r²SCAN, with Löwdin's projections of the states", "program": "our DFT code", "known_error": "In our tests on 61 crystals, our DFT code and VASP agreed within 0.05 eV on a centre and 1 point on a share nine times in ten, but another choice of orbitals often changes a share by 10 to 60% of itself, and typically moves a centre by 0.1 eV, or by 0.3 for an early metal's d and 0.7 for a metal's p."}, "notes": ["Our DFT code projects the states on free atoms' orbitals, made orthogonal by Löwdin's method, and our own script averages over energy, so counts and shares are approximate.", "A shell's centre is the mean energy of the middle 80% of its filled states, over all its element's atoms, and its marks are the means around their 10% and 90% points. Its count includes its share of the bonds, so a formally empty shell has one too.", "Energies are from the Fermi level, and states are counted down to −12 eV, or −17 for Y 4d and Si 3p. A shell may have gaps between its marks, so its centre is a mean and needn't be a level. Weight in a distant band can pull a mark far out, and the centre too.", "Densities of states are of both spins, and are converged to about 5%, except beside narrow peaks and in dips. Those at the Fermi level are averaged over about 0.1 eV, so beside a steep edge they take in its tail.", "The rest of the states lies in shells that aren't named, such as most elements' outer s, or in no orbital, as between the atoms. Most metals' empty p shells aren't projected on, so their neighbours' counts and shares take in part of that weight.", "The d shell of Y is wide enough to take in part of the neighbours' states, so its weight in the filled states and at the Fermi level can be too high."], "structure": {"cell": {"a": 3.969, "c": 9.894}, "sites": [["Y", "2a", 0, 0, 0], ["Cu", "4d", 0, 0.5, 0.25], ["Si", "4e", 0, 0, 0.3813]], "relaxed_in": "r²SCAN", "starting_structure": "a calculated one from the Materials Project"}, "values": {"filled_shells": {"Y 4d": {"electrons_per_atom": 2.3, "centre_eV": -2.98, "lower_mark_eV": -8.3, "upper_mark_eV": -0.6}, "Cu 3d": {"electrons_per_atom": 9.7, "centre_eV": -3.91, "lower_mark_eV": -5.0, "upper_mark_eV": -2.6}, "Si 3p": {"electrons_per_atom": 3.3, "centre_eV": -3.71, "lower_mark_eV": -6.9, "upper_mark_eV": -1.1}}, "states_at_the_fermi_level_per_eV_per_atom": 0.23, "mean_states_per_eV_per_atom_in_ranges_from_the_fermi_level": {"−1.5 to 0 eV": 0.36, "−0.3 to 0 eV": 0.25, "0 to 0.3 eV": 0.2, "0 to 1.5 eV": 0.21}, "shares_at_the_fermi_level_percent": {"Si 3p": 40, "Y 4d": 32, "Cu 3d": 14, "the rest": 14}, "states_at_the_fermi_level_per_eV_per_atom_of_its_element": {"Y 4d": 0.38, "Cu 3d": 0.082, "Si 3p": 0.23}}, "ground_state": {"method": "r²SCAN", "program": "our DFT code", "energy_above_hull_meV_per_atom": 0, "magnetic_order": "none"}, "notes_on_the_results": {"notes": ["Within 1.5 eV of the Fermi level the density of states, per eV and atom and averaged over about 0.1 eV, is highest (0.62) at the lower end of that range. Within 1.5 eV of the Fermi level it is lowest (0.15) at +0.45 eV."]}, "run_times": {"this_property": ["Our DFT code, r²SCAN single point with density of states (5 atoms, 10×10×10 k-mesh, 18×18×18 k-mesh for the density of states): 30 s on 4 vCPUs (Intel Xeon)."]}}